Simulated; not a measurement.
{"formula": "Fe3O4", "space_group": "Imma", "property": "the phonon spectrum, its stability, and the vibrational entropy and zero-point energy", "method": {"name": "harmonic phonons, starting from the crystal as relaxed in r²SCAN+U (U = 2.5 eV on Fe)", "program": "dft", "settings": {"functional": "PBEsol"}, "run_in": "PBEsol", "as_run": ["The crystal was first relaxed again in that method, from 10.74 to 10.06 Å³ per atom and space group Fd-3m. There it has lost its gap, so these are the phonons of another electronic state. Its largest moment there is 3.31 μB, where r²SCAN+U gave 3.95."], "by_quantity": ["standard entropy: PBEsol, harmonic, at 298 K, on the crystal relaxed again in that", "heat capacity: PBEsol, harmonic, at constant volume, at 298 K, on the crystal relaxed again in that", "highest phonon at Γ without LO–TO splitting: PBEsol, harmonic, on the crystal relaxed again in that"], "in_general": "Force constants come from frozen waves, after relaxing the crystal again if the functional is another, and the LO–TO splitting from Born charges. Anharmonicity is left out, so a structure that heat keeps stable can have imaginary modes. Soft modes depend strongly on the cell, and therefore on the functional. Nine in ten simple crystals' entropies lie within 6% of measured ones (76 tests; CRC Handbook; Robie and Hemingway, 1995). The DFT code gives the forces and Born charges. Our own scripts find the force constants and frequencies at the calculated wavevectors. phonopy interpolates between them, and the scripts sum over its modes."}, "structure": {"cell": {"a": 5.914, "b": 5.979, "c": 8.506}, "sites": [["Fe", "4a", 0, 0, 0], ["Fe", "4c", 0.25, 0.25, 0.25], ["Fe", "4e", 0, 0.25, 0.6309], ["O", "8h", 0, 0.0041, 0.2382], ["O", "8i", 0.2358, 0.25, 0.9982]], "relaxed_in": "r²SCAN+U (U = 2.5 eV on Fe)", "starting_structure": "a measured one from the Crystallography Open Database"}, "values": {"has_no_imaginary_phonon_by_PBEsol": true, "lowest_optical_phonon_at_Γ_(negative_if_imaginary)_by_PBEsol_in_cm⁻¹": 140, "highest_phonon_at_Γ_without_the_LO_shift_by_PBEsol_in_cm⁻¹": 625, "lowest_phonon_among_the_waves_that_double_the_cell_(negative_if_imaginary)_by_PBEsol_in_cm⁻¹": 91, "most_imaginary_phonon_(negative_or_0_if_there_is_none)_by_PBEsol_in_cm⁻¹": 0, "top_of_the_phonon_spectrum_by_PBEsol_in_cm⁻¹": 625, "mean_phonon_frequency_by_PBEsol_in_cm⁻¹": 321, "ratio_of_the_lowest_phonon_gap's_upper_edge_to_its_lower_(1_if_there_is_no_gap)_by_PBEsol": 1.29, "zero-point_energy_by_PBEsol_in_meV_per_atom": 59.7, "vibrational_entropy_at_298_K_by_PBEsol_in_J/(K·mol_of_atoms)": 20.2, "harmonic_heat_capacity_at_298_K_by_PBEsol_in_J/(K·mol_of_atoms)": 20.1}, "notes_on_the_results": {"notes": ["Harmonic phonons with PBEsol, by frozen waves at 4 distinct wavevectors, interpolated by phonopy from a superlattice that is at least 11 Å across. The crystal was first relaxed again in that method, from 10.74 to 10.06 Å³ per atom and space group Fd-3m. There it has lost its gap, so these are the phonons of another electronic state. Its largest moment there is 3.31 μB, where r²SCAN+U gave 3.95. With its moments it has less symmetry than is printed, which can split modes. The electrons are smeared by 0.15 eV, which weakens any anomaly that comes from the Fermi surface.", "Structure in PBEsol: {\"group\": \"Fd-3m\", \"origin\": 2, \"cell\": {\"a\": 8.258}, \"sites\": [[\"Fe\", \"8a\", 0.125, 0.125, 0.125], [\"Fe\", \"16d\", 0.5, 0.5, 0.5], [\"O\", \"32e\", 0.2545, 0.2545, 0.2545]]} Neighbours: Fe1 has 4 O at 1.85 Å [FeO₄ tetrahedron]. Fe2 has 6 O at 2.03 Å [FeO₆ octahedron]. O has 4 Fe (1 at 1.85 and 3 at 2.03 Å). The shortest Fe–Fe distance is 2.92 Å.", "Stability: no mode is imaginary at the wavevectors that were calculated, and the interpolation finds none between them, though it can miss a weak instability to a uniform strain.", "At Γ the optical modes are at 140 (×3), 159 (×3), 179 (×2), 201, 201 (×2), 273, 274, 275 (×2), 275, 285, 328, 328 (×2), 332 (×2), 332, 356 (×2), 356, 405, 405 (×2), 428, 428, 558 (×2), 558, 572 (×2), 572, 612 and 625 cm⁻¹. No mode elsewhere is higher.", "On the zone's boundary, where a wave doubles the cell, the lowest mode at each point is 91 cm⁻¹ at L and 103 cm⁻¹ at X. The softest has 76% of its kinetic energy on Fe and 24% on O, and moves the atoms mostly across the wavevector. Fe moves furthest.", "Branches, with each element's share of their kinetic energy: 34 from 0 to 428 cm⁻¹ (50% Fe, 50% O); 6 from 553 to 593 cm⁻¹ (88% O, 12% Fe); 2 from 612 to 625 cm⁻¹ (92% O). The widest gap between them spans 125 cm⁻¹. The lowest gap runs from 428 to 553 cm⁻¹, and the frequency of its upper edge is 1.29 times that of its lower edge.", "The mean frequency is 321 cm⁻¹. By element it is 217 for Fe and 399 for O. At 298 K the root-mean-square displacement along one axis is 0.079 Å for Fe and 0.082 Å for O.", "The zero-point energy is 59.7 meV per atom, and the vibrational free energy, with it, is 32 meV per atom at 298 K, −57 at 600 K and −232 at 1000 K. At 298 K the entropy is 20.2 and the heat capacity at constant volume 20.1 J/(K·mol of atoms), which is 80% of 3R. These leave out anharmonicity, thermal expansion, the electrons' part and the spins' part.", "Dispersion: every mode's frequency in cm⁻¹ along three lines from Γ, in the reciprocal axes of the conventional cell, up to the wave that doubles the primitive cell. A point with * is interpolated. The moments make some equivalent directions unlike. Each line is only one of those, and its indices don't say how it lies beside the spins' layers.", "Along (ζ, 0, 0), ζ = 0: 0 (×3), 140 (×3), 159 (×3), 179 (×2), 201 (×3), 273, 274, 275 (×2), 275, 285, 328, 328 (×2), 332 (×3), 356 (×2), 356, 405, 405 (×2), 428, 428, 558 (×2), 558, 572 (×3), 612, 625; ζ = 1/2*: 56 (×2), 124, 138 (×2), 145 (×2), 145, 147, 155, 171, 208 (×2), 236, 271, 274, 280, 291 (×2), 296, 303, 315 (×2), 336 (×2), 345 (×2), 351, 368, 394, 406 (×2), 411, 418, 554 (×2), 559, 569 (×2), 577, 613, 623; ζ = 1: 103 (×2), 107 (×2), 136 (×2), 142 (×2), 157 (×2), 220 (×2), 228 (×2), 257 (×2), 270 (×2), 296 (×2), 315 (×2), 327 (×2), 348 (×2), 364 (×2), 377 (×2), 393 (×2), 403 (×2), 553 (×2), 564 (×2), 575 (×2), 615 (×2).", "Along (ζ, ζ, 0), ζ = 0: as above; ζ = 1/2*: 77, 85, 118, 134, 135, 143, 145, 148, 151, 158, 173, 197, 230, 263, 264, 265, 284, 286, 291, 292, 298, 307, 324, 331, 335, 337, 350, 363, 372, 392, 397, 402, 405, 413, 554, 555, 558, 561, 570, 586, 613, 619; ζ = 1: 103 (×2), 107 (×2), 136 (×2), 142 (×2), 157 (×2), 220 (×2), 228 (×2), 257 (×2), 270 (×2), 296 (×2), 315 (×2), 327 (×2), 348 (×2), 364 (×2), 378 (×2), 393 (×2), 403 (×2), 553 (×2), 564 (×2), 575 (×2), 615 (×2).", "Along (ζ, ζ, ζ), ζ = 0: as above; ζ = 1/4*: 51, 52, 110, 136 (×2), 139, 151, 151, 159, 159, 160, 197, 230, 231, 270, 271, 273, 288, 294, 294, 315, 316, 316, 332, 332, 346, 348, 355, 355, 400, 402, 402, 420, 421, 555, 556, 557, 568, 568, 581, 613, 622; ζ = 1/2: 91 (×2), 108 (×2), 137, 141 (×2), 155, 159 (×2), 173, 209, 229, 251 (×2), 273 (×2), 291 (×2), 306, 310, 327 (×2), 327, 336, 336, 340, 340, 375, 385, 398 (×2), 415, 415, 553, 557 (×2), 563, 563, 593, 612, 620."]}, "run_times": {"this_calculation": ["PBEsol single point, 2 runs (14 atoms, spin-polarised): 27 s (72 k-points) and 4.7 min (576 k-points) on 4 vCPUs.", "PBEsol single point, 34 runs (spin-polarised): from 70 s (14 atoms, 576 k-points) to 9.8 min (28 atoms, 288 k-points) on 16 vCPUs, summing to 2.4 h.", "PBEsol relaxation, 2 runs (14 atoms, spin-polarised): 51 s (245 k-points, 12 steps) and 2.8 min (600 k-points, 4 steps) on 16 vCPUs (AMD EPYC).", "phonopy, phonon spectrum and thermal properties from given force constants (14 atoms): 3 s on 4 vCPUs (Intel Xeon).", "phonopy, phonon dispersion from given force constants (14 atoms): 2 s on 4 vCPUs (Intel Xeon).", "Together these used 40 vCPU-hours."]}}